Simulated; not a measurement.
{"formula": "Sc2Rh4Ir2B", "space_group": "I4/mmm", "property": "relaxed structure and formation energy", "method": {"name": "r²SCAN", "program": "dft", "known_error": "On alloys and other crystals with few anions or none in our tests, it missed measured formation enthalpies by 0.05 eV per atom and volumes by 1.5% on average. Its competing phases and elements may have used any of our builds. Put on one zero, their energies agreed within 0.13 meV per atom in nine of ten, but about one magnetic run in fifty ended in another state."}, "notes": ["A learned potential took the relaxation's first steps, and DFT finished it. No distortion of lower symmetry was looked for, except any that an order of spins or orbitals brings, so the crystal may be unstable against one.", "The values with spin–orbit coupling rest on a further run, with no atom moved. All the others leave it out.", "The hull is built from a list of measured and predicted phases of these elements, in the same method. Most of those were relaxed by a learned potential and then loosely by DFT, which in a few left the potential's cell as it was.", "In our tests the cohesive energies of 22 transition metals missed by 0.4 eV per atom on average, and a compound carries its elements' errors in proportion.", "The states at the Fermi level are averaged over about 0.1 eV.", "The formation energy is relative to hcp Sc (ferromagnetic in r²SCAN, unlike the real metal; the moments lower that metal by about 40 meV per Sc atom), fcc Rh, fcc Ir and α-rhombohedral B.", "Our list of phases has no other structure of this formula, so none was compared."], "values": {"formation_energy_eV_per_atom": -0.82, "energy_above_hull_meV_per_atom": 0, "cohesive_energy_eV_per_atom": 6.4, "band_gap_eV": 0.0, "states_at_fermi_level_per_eV_per_atom": 0.49, "unenhanced_sommerfeld_coefficient_mJ_per_K2_per_mol_of_atoms": 1.15, "density_g_per_cm3": 11.72, "volume_Å3_per_atom": 14.12, "magnetic_order": "none", "formation_energy_with_spin_orbit_eV_per_atom": -0.813, "band_gap_with_spin_orbit_eV": 0.0, "states_at_fermi_level_with_spin_orbit_per_eV_per_atom": 0.5, "dimensions_of_bonding": 3, "is_polar": false, "nearest_neighbours_Å": {"Ir–B": 2.06, "Rh–B": 2.07, "Sc–Rh": 2.82}, "neighbours": {"Sc": "8 Rh at 2.82 Å and 4 Ir at 2.82 Å [cuboctahedron]", "Rh": "1 B at 2.07 Å, 4 Rh (2 at 2.72 and 2 at 2.92 Å), 4 Ir (2 at 2.72 and 2 at 2.92 Å) and 4 Sc at 2.82 Å", "Ir": "1 B at 2.06 Å, 8 Rh (4 at 2.72 and 4 at 2.92 Å) and 4 Sc at 2.82 Å", "B": "2 Ir at 2.06 Å and 4 Rh at 2.07 Å [BIr₂Rh₄ octahedron]"}, "shortest_distances_of_other_pairs_Å": {"Ir–Ir": 3.86, "Sc–Sc": 3.99}, "lowest_mixture_of_other_formulas": [{"formula": "Sc2Rh3Ir3B", "space_group": "R3m", "share_of_atoms": 0.667, "formation_energy_eV_per_atom": -0.825, "structure_is_from": "our own calculations"}, {"formula": "Sc2Rh6B", "space_group": "Fm-3m", "share_of_atoms": 0.333, "formation_energy_eV_per_atom": -0.808, "structure_is_from": "OQMD"}], "energy_above_that_mixture_meV_per_atom": 0}, "structure": {"cell": {"a": 5.645, "c": 7.975}, "sites": [["Sc", "4d", 0, 0.5, 0.25], ["Rh", "8h", 0.259, 0.259, 0], ["Ir", "4e", 0, 0, 0.2583], ["B", "2a", 0, 0, 0]], "relaxed_in": "r²SCAN", "before_relaxation": {"source": "a calculated one from the Alexandria database", "space_group": "I4/mmm", "cell": {"a": 5.697, "c": 8.032}, "sites": [["Sc", "4d", 0, 0.5, 0.25], ["Rh", "8h", 0.259, 0.259, 0], ["Ir", "4e", 0, 0, 0.2586], ["B", "2a", 0, 0, 0]]}}, "notes_on_the_results": {"notes": ["The relaxed crystal is itself among the listed phases, one from Alexandria.", "No lower state came from starting with parallel spins."]}, "run_times": {"relaxation_and_ground_state": ["The learned potential PET-MAD, first guess at the structure, which DFT may not use (9 atoms): 14 s on 4 vCPUs (AMD EPYC).", "r²SCAN single point, 5 runs (9 atoms): from 7 s (75 k-points, spin-polarised) to 14 s (9×9×9 k-mesh) on 4 vCPUs (AMD EPYC), summing to 53 s.", "r²SCAN relaxation (9 atoms, 7×7×7 k-mesh, 5 steps): 17 s on 4 vCPUs (AMD EPYC).", "r²SCAN single point with band energies (9 atoms, 7×7×7 k-mesh, bands at 163 k-points): 19 s on 4 vCPUs (AMD EPYC).", "r²SCAN single point with density of states (9 atoms, 5×5×5 k-mesh, 10×10×10 k-mesh for the density of states): 13 s on 4 vCPUs (AMD EPYC).", "r²SCAN+SOC single point with density of states (9 atoms, 5×5×5 k-mesh, 10×10×10 k-mesh for the density of states): 17 s on 16 vCPUs (AMD EPYC).", "Together these used 12 vCPU-minutes."]}}